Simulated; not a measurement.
{"formula": "RbCuCrTe2Se", "space_group": "P2_1/m", "property": "relaxed structure and formation energy", "method": {"name": "r²SCAN+rVV10", "program": "dft"}, "notes": ["A learned potential took the relaxation's first steps, and DFT finished it. No distortion of lower symmetry was looked for, except any that an order of spins or orbitals brings, so the crystal may be unstable against one.", "The values with spin–orbit coupling rest on a further run, with no atom moved and the spins started along c. All the others leave it out.", "The hull is built from a list of measured and predicted phases of these elements, in the same method. Most of those were relaxed by a learned potential and then loosely by DFT, which in a few left the potential's cell as it was.", "In our tests the cohesive energies of 22 transition metals missed by 0.4 eV per atom on average, and a compound carries its elements' errors in proportion.", "The states at the Fermi level are averaged over about 0.1 eV.", "A label such as Te1 counts that element's sites, in the structure's order.", "Our list of phases has no other structure of this formula, so none was compared.", "Without a U, r²SCAN+rVV10 can turn an insulating sulfide or selenide with moments into a metal, as r²SCAN did GaV₄S₈ in our tests, though most such metals had no gap in HSE06 either.", "r²SCAN+rVV10 can give a metal moments that are too large, or that the real one lacks, and can choose the wrong order."], "caution": "Some of these results are doubtful; see the notes after them.", "values": {"formation_energy_eV_per_atom": -0.642, "energy_above_hull_meV_per_atom": 56, "cohesive_energy_eV_per_atom": 3.38, "band_gap_eV": 0.0, "states_at_fermi_level_per_eV_per_atom": 0.29, "unenhanced_sommerfeld_coefficient_mJ_per_K2_per_mol_of_atoms": 0.68, "density_g_per_cm3": 5.44, "volume_Å3_per_atom": 27.25, "magnetic_order": "ferromagnetic", "kind_of_order_is_decided_in_this_method": false, "net_moment_μB_per_formula_unit": 2.55, "formation_energy_with_spin_orbit_eV_per_atom": -0.642, "band_gap_with_spin_orbit_eV": 0.0, "states_at_fermi_level_with_spin_orbit_per_eV_per_atom": 0.31, "dimensions_of_bonding": 3, "is_polar": false, "nearest_neighbours_Å": {"Cu–Se": 2.44, "Cr–Se": 2.53, "Cu–Te": 2.56, "Cr–Te": 2.74, "Rb–Se": 3.41}, "neighbours": {"Rb": "2 Se at 3.41 Å and 5 Te (2 at 3.65, 2 at 3.67 and 1 at 3.71 Å)", "Cu": "3 Se (2 at 2.44 and 1 at 2.45 Å), 1 Te at 2.56 Å, 2 Cu at 2.65 Å and 2 Cr at 3.17 Å [CuSe₃Te tetrahedron, angles 107 to 114°]", "Cr": "1 Se at 2.53 Å, 5 Te (2 at 2.74 and 3 at 2.75 Å) and 2 Cu at 3.17 Å [CrSeTe₅ octahedron, angles 85 to 99°]", "Te1": "1 Cu at 2.56 Å, 2 Cr at 2.74 Å and 3 Rb (2 at 3.65 and 1 at 3.71 Å)", "Te2": "3 Cr at 2.75 Å and 2 Rb at 3.67 Å", "Se": "3 Cu (2 at 2.44 and 1 at 2.45 Å), 1 Cr at 2.53 Å and 2 Rb at 3.41 Å"}, "shortest_distances_of_other_pairs_Å": {"Rb–Rb": 3.92, "Cr–Cr": 3.92, "Rb–Cu": 3.92}, "lowest_mixture_of_other_formulas": [{"formula": "RbCu2Te2", "space_group": "I4/mmm", "share_of_atoms": 0.392, "formation_energy_eV_per_atom": -0.502, "structure_is_from": "OQMD"}, {"formula": "RbCr3Se5", "space_group": "C2/m", "share_of_atoms": 0.3, "formation_energy_eV_per_atom": -1.002, "structure_is_by_analogy": true}, {"formula": "RbCr3Te5", "space_group": "C2/m", "share_of_atoms": 0.141, "formation_energy_eV_per_atom": -0.628, "structure_is_by_analogy": true}, {"formula": "Rb2Te3", "space_group": "Pnma", "share_of_atoms": 0.098, "formation_energy_eV_per_atom": -0.872, "structure_is_from": "the Materials Project"}, {"formula": "CuCr2Te4", "space_group": "Fd-3m", "share_of_atoms": 0.069, "formation_energy_eV_per_atom": -0.391, "structure_is_from": "the Materials Project"}], "energy_above_that_mixture_meV_per_atom": 56}, "structure": {"cell": {"a": 9.437, "b": 3.916, "c": 9.806, "beta": 115.53}, "sites": [["Rb", "2e", 0.2355, 0.25, 0.2852], ["Cu", "2e", 0.0761, 0.25, 0.5946], ["Cr", "2e", 0.6862, 0.25, 0.1575], ["Te", "2e", 0.1268, 0.25, 0.8733], ["Te", "2e", 0.5207, 0.25, 0.8485], ["Se", "2e", 0.7909, 0.25, 0.4426]], "relaxed_in": "r²SCAN+rVV10", "before_relaxation": {"source": "a calculated one from the Open Quantum Materials Database", "space_group": "P2_1/m", "cell": {"a": 9.479, "b": 3.951, "c": 10, "beta": 116.38}, "sites": [["Rb", "2e", 0.2345, 0.25, 0.2818], ["Cu", "2e", 0.0786, 0.25, 0.5941], ["Cr", "2e", 0.687, 0.25, 0.1635], ["Te", "2e", 0.1332, 0.25, 0.8708], ["Te", "2e", 0.5229, 0.25, 0.8565], ["Se", "2e", 0.7854, 0.25, 0.4411]]}}, "notes_on_the_results": {"notes": ["Through its 1 Te and 3 Se, Cu shares edges with 2 Cu and 2 Cr, and corners with 2 Cu (Cu–Se–Cu 107°) and 1 Cr. Through its 5 Te and 1 Se, Cr shares edges with 2 Cu and 4 Cr, and a corner with 1 Cu. That count leaves out Rb.", "The formation energy is relative to bcc Rb, fcc Cu, antiferromagnetic bcc Cr, trigonal Te and trigonal Se.", "The magnetic order is undecided, since the lowest states are too close to rank with confidence.", "Its electrons could fill whole bands, but these overlap the next by at least 1.13 eV."], "on_the_method": {"known_error": "On compounds with a large volume per atom in our tests, it missed measured formation enthalpies by 0.06 eV per atom and volumes by 1.7% on average. Its competing phases and elements may have used any of our builds. Put on one zero, their energies agreed within 0.13 meV per atom in nine of ten, but about one magnetic run in fifty ended in another state."}}, "run_times": {"relaxation_and_ground_state": ["The learned potential PET-OMat, first guess at the structure, which DFT may not use (12 atoms): 7 s on 4 vCPUs (Intel Xeon).", "r²SCAN+rVV10 single point (12 atoms, 32 k-points, spin-polarised): 37 s on 4 vCPUs (Intel Xeon).", "r²SCAN+rVV10 single point, 18 runs: from 9 s (12 atoms, 120 k-points, light settings) to 1.8 min (48 atoms, 30 k-points, spin-polarised, light settings) on 16 vCPUs (Intel Xeon), summing to 11 min.", "r²SCAN+rVV10 relaxation (12 atoms, 120 k-points, spin-polarised, 6 steps): 68 s on 16 vCPUs (Intel Xeon).", "r²SCAN+rVV10 single point with band energies (12 atoms, 320 k-points, bands at 188 k-points, spin-polarised): 81 s on 16 vCPUs (Intel Xeon).", "r²SCAN+rVV10 single point with density of states (12 atoms, 72 k-points, 576-point k-mesh for the density of states, spin-polarised): 25 s on 16 vCPUs (Intel Xeon).", "r²SCAN+rVV10+SOC single point with density of states (12 atoms, 72 k-points, 576-point k-mesh for the density of states): 3.0 min on 16 vCPUs (Intel Xeon).", "Together these used 4.5 vCPU-hours."]}}